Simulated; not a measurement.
{"property": "adsorption energy", "adsorbate": "HNMe2", "adsorbate_name": "dimethylamine", "adsorbate_formula": "C2H7N", "surface": "bare C54-TiSi₂(001)", "series": ["Adsorption of ammonia and the methylamines on bare C54-TiSi₂(001), changing the number of methyl groups", "Adsorption of the secondary amines on bare C54-TiSi₂(001), changing the alkyl groups", "Adsorption of HNMe2 on bare silicides and aluminides, changing the compound"], "definition": "The energy of the slab with one adsorbate, less those of the relaxed clean slab and the free adsorbate, so that a negative one means binding. It has no zero-point, thermal or spin–orbit term.", "method": "Plane-wave PAW DFT, with a dipole correction and Gaussian smearing of 0.2 eV, extrapolated to none. r²SCAN+rVV10 relaxed the slabs at a cutoff of 570 eV with a shifted 2×2 mesh, and their energies are single points with a Γ-centred 3×3 mesh. rev-vdW-DF2, vdW-DF2 and optB88-vdW each relaxed the lowest structure and its references again, with no search of its own (so a looser form may be lower in it) and with the slab scaled to its own lattice, at 510 eV (570 for vdW-DF2 and optB88-vdW). The free adsorbate is in a box, at Γ with 0.01 eV of smearing, relaxed from a conformer that the learned potential OrbMol chose. The DFT code's cutoffs are the middle of a smooth edge, and its single points have its search for lower electronic states. The slab's runs have no spin.", "slab": "The slab was cut from the bulk crystal, with 4 atomic layers. The lowest 2 are held at the bulk's places. Its cell has 32 Ti and 64 Si, and one adsorbate on one side, which is 0.64 per nm².", "search": "The learned potential PET-MAD with D3 and another learned potential proposed poses from 240 starts and 48 further moves. DFT took a few steps in 10 trials, and went on to relax 4. The search was for the whole molecule, and didn't look for its reactions, whose products may lie much lower. Starts were put in contact, so a barrier may lie between the gas and a structure here.", "known_errors": "This sort of face wasn't checked against measurements. On others r²SCAN+rVV10 mostly bound small adsorbates too strongly, with mean errors of 23% for atoms, radicals and CO on bare metals, 31% for other molecules there and 41% on bare conducting compounds. Against the RPA on its own structures, on Cu, Ru, Mo and TiN, r²SCAN+rVV10 bound molecules more strongly by 0.42 eV on average (44%, in 38 cases), and atoms and radicals by 0.45 eV (12%, in 17). rev-vdW-DF2 did so by 21% and 13%. In 70 random cases, two searches that were at least as thorough as this one differed by over 0.05 eV in five (by up to 1.2 eV, or about 50%), and in a sixth only one of them found a minimum with the molecule whole. So a lower structure is missed in a few per cent or more. In 25 cases, 1.3 to 2 times the area moved the energy by 0.02 eV on average (1%), and 0.19 at most. On ten metallic faces two more held layers moved CO's and O's energies by 0.06 eV on average (2%), and by 0.13 at most.", "notes": ["This four-layer slab takes a slight (2×1) distortion, which is calculated and not a measured one.", "The energies here count from a higher, metastable form."], "adsorption_energy_eV": {"r²SCAN+rVV10": -1.48, "rev-vdW-DF2": -1.4, "vdW-DF2": null, "optB88-vdW": null}, "why_null": {"vdW-DF2": "The slab doesn't keep its form in that functional, where atoms of the clean one moved by up to 1.0 Å.", "optB88-vdW": "The slab doesn't keep its form in that functional, where atoms of the clean one moved by up to 1.2 Å."}, "agreement": "The 2 functionals agree on the sign. They span 0.08 eV, or 5% of r²SCAN+rVV10's value.", "log10_of_the_desorption_rate_per_s": {"about": "Only an estimate, which takes the binding energy for the barrier. Its prefactor of 1e16 per second is assumed, and could be off by two or three powers of ten. Each 0.1 eV of error in the energy is about another, and r²SCAN+rVV10 mostly binds too strongly, so the true rate is probably higher, and may lie outside the range. A reaction may come first.", "150 °C": {"r²SCAN+rVV10": -2, "range_over_the_functionals": [-2, -1]}, "300 °C": {"r²SCAN+rVV10": 3, "range_over_the_functionals": [3, 4]}}, "in_r²SCAN+rVV10": {"geometry": {"about": "A bond here is a distance within 0.4 Å of the sum of two covalent radii, or 0.3 Å with H.", "binding": "Its N is bonded to 1 Ti of the surface.", "bonds_to_the_surface": {"adsorbate N (which had bonds to 2 C and 1 H) to surface Ti": {"ang": [2.29], "bond_index_ICOBI": [0.34]}}, "height_of_its_lowest_N_over_the_outermost_Si_and_Ti_ang": 2.41, "its_most_changed_bonds_free_and_adsorbed_ang": {"C–N": [[1.452, 1.477], [1.452, 1.476]]}, "angles_free_and_adsorbed_deg": {"at its bonded N": [[109.4, 109.4, 112.1], [107.5, 107.6, 109.2]]}, "largest_move_in_the_slab_but_for_H_ang": {"Ti": 0.16}, "shortest_distance_to_its_periodic_images_ang": 8.49}, "parts_of_the_energy_eV": {"straining_the_slab": 0.1, "straining_the_adsorbate": 0.04, "joining_the_two_in_those_shapes": -1.62}, "rVV10's_term_within_the_whole_eV": -0.28, "bader_charges_e": {"net_on_the_adsorbate's_atoms": 0.0, "at_its_closest_bonds_before_and_after": {"adsorbate N (which had bonds to 2 C and 1 H)": [-1.03, -1.11], "surface Ti": [1.23, 1.35]}}, "dipole_of_the_free_adsorbate_debye": 0.97, "work_function_clean_and_covered_eV": [3.84, 3.3], "d_band_centre_of_the_clean_site_from_the_fermi_level_eV": {"Ti": 0.96}, "other_relaxed_structures": [{"binding": "Its N is bonded to 1 Ti of the surface.", "closest_bonds": ["adsorbate N (which had bonds to 2 C and 1 H) to surface Ti, 2.30 Å"], "energy_from_the_same_zero_eV": -1.45}], "structure": {"about": "In Å, from the slab's nearest atom, with z along the outward normal.", "cell_ang": [[12.547, 0.0, 0.0], [-1.763, 12.492, 0.0], [0.0, 0.0, 27.0]], "adsorbate": ["C -0.95 0.59 3.03", "N 0.11 -0.12 2.29", "C 1.41 0.13 2.94", "H -1.93 0.32 2.63", "H -0.91 0.35 4.10", "H -0.81 1.67 2.90", "H -0.09 -1.12 2.36", "H 2.17 -0.51 2.50", "H 1.35 -0.07 4.02", "H 1.69 1.17 2.79"], "nearest_atoms_of_the_slab": ["Ti 0.00 0.00 0.00", "Si 2.73 -0.70 -0.21", "Si -2.79 0.46 -0.13", "Si 0.89 -2.71 -0.05", "Si -1.91 -1.93 -0.09", "Si -0.84 2.46 -0.16", "Si 1.70 2.37 -0.16", "Ti 3.62 -3.12 -0.16", "Ti 4.36 1.66 -0.17", "Si 5.24 -0.77 -0.14"]}}, "as_the_other_functionals_relaxed_it": {"rev-vdW-DF2": {"lattice_longer_by_percent": 0.6, "bond_from_its_N_to_Ti_ang": 2.3}}, "orbital_levels_from_the_vacuum_eV": {"about": "An empty level within 1.2 eV of the vacuum is left out.", "r²SCAN+rVV10": {"free_adsorbate": {"highest_filled": -5.28}}}, "runs_below": "They are those on the slab with its adsorbate, and any that ran out of memory. The references' had like inputs, and are left out with their warnings. The first steps were stopped after six on purpose, which the DFT code can call a failure.", "run_times": ["relaxations with a learned potential, and not DFT (106 atoms): 23 s on one shared H100.", "search for poses with the learned potential PET-MAD-S 1.6.0 and D3 (106 atoms): 756 s on 16 vCPUs (Intel Xeon).", "r²SCAN+rVV10 first steps from several poses in the DFT code, 3 runs (106 atoms): 546 to 1,106 s each on 8 vCPUs (AMD EPYC).", "r²SCAN+rVV10 relaxation, 3 runs (106 atoms): 91 to 439 s each on 8 vCPUs (AMD EPYC).", "r²SCAN+rVV10 single point, 3 runs (106 atoms): 219 to 535 s each on 16 vCPUs (AMD EPYC, Intel Xeon).", "rev-vdW-DF2 relaxation (106 atoms): 531 s on 8 vCPUs (AMD EPYC).", "rev-vdW-DF2 single point (106 atoms): 57 s on 16 vCPUs (AMD EPYC).", "vdW-DF2 relaxation (106 atoms): 797 s on 8 vCPUs (AMD EPYC).", "vdW-DF2 single point (106 atoms): 81 s on 16 vCPUs (AMD EPYC).", "optB88-vdW relaxation (106 atoms): 945 s on 8 vCPUs (AMD EPYC).", "optB88-vdW single point (106 atoms): 93 s on 16 vCPUs (AMD EPYC)."]}